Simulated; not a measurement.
{"formula": "Sr2VS4", "space_group": "Pnma", "property": "magnetic ground state among collinear orders", "method": {"name": "r²SCAN", "program": "dft", "known_error": "On metals of V to Ni other than oxides and halides in our tests, it told rightly whether a magnet has a net moment or is an antiferromagnet in 82 of 96, made strong magnets' net moments 14% too large on average, and gave moments to 13 of 22 that have no magnetic order. Its competing phases and elements may have used any of our builds. Put on one zero, their energies agreed within 0.13 meV per atom in nine of ten, but about one magnetic run in fifty ended in another state."}, "notes": ["The moments are spins alone, and a site's is that within a sphere whose radius is about 0.4 of its atom's shortest bond.", "The polarisation is averaged over about 0.1 eV.", "Without a U, r²SCAN can turn an insulating sulfide or selenide with moments into a metal, as r²SCAN did GaV₄S₈ in our tests, though most such metals had no gap in HSE06 either.", "r²SCAN can give a metal moments that are too large, or that the real one lacks, and can choose the wrong order."], "caution": "Some of these results are doubtful; see the notes after them.", "structure": {"cell": {"a": 8.629, "b": 6.606, "c": 12.123}, "sites": [["Sr", "4c", 0.0221, 0.25, 0.1742], ["Sr", "4c", 0.3756, 0.25, 0.9329], ["V", "4c", 0.2795, 0.25, 0.573], ["S", "4c", 0.0331, 0.25, 0.9161], ["S", "4c", 0.1907, 0.25, 0.4024], ["S", "8d", 0.1684, 0.508, 0.6518]], "relaxed_in": "r²SCAN", "starting_structure": "a calculated one from the Open Quantum Materials Database"}, "values": {"magnetic_order": "ferromagnetic", "kind_of_order_is_decided_in_this_method": true, "net_moment_μB_per_formula_unit": 1.0, "magnetisation_T": 0.067, "site_moments_μB": {"V": 0.87}, "spin_polarisation_at_fermi_level_percent": 100, "whole_band_gap_of_the_insulating_spin_eV": 2.13, "list_of_orders": [{"order": "parallel spins", "energy_meV_per_magnetic_atom": 0}, {"order": "spins opposed in all of the V–V pairs at 5.34 Å and half at 6.08 Å", "energy_meV_per_magnetic_atom": 7.4}, {"order": "spins opposed in none of the V–V pairs at 5.34 Å and all at 6.08 Å", "energy_meV_per_magnetic_atom": 9.3}, {"order": "spins opposed in half of the V–V pairs at 5.34 Å and all at 6.08 Å", "energy_meV_per_magnetic_atom": 10.1}]}, "ground_state": {"method": "r²SCAN", "program": "dft", "energy_above_hull_meV_per_atom": 75}, "notes_on_the_results": {"notes": ["By their coarse meshes of k-points, the list's energies can be several meV off.", "This is the lowest state found from ten collinear starts. The list's distances and energies, per V, are from rougher runs with fewer k-points, on the structure relaxed from parallel spins. With the full k-points, and relaxed only where that promised a gain, the best other state lies 8.4 meV per V higher. The list leaves out further states, from +10.8 up.", "The ground state's Fermi level lies about 0.4 eV above a gap of about 1.0 eV, with 4 electrons between them for every 28 atoms. It is a half-metal, with its gap in the minority spin."]}}